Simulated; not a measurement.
{"formula": "Ba4Zn6F19", "space_group": "I23", "property": "optical response and colour of a metal", "method": {"name": "r²SCAN", "program": "dft", "known_error": "In our tests on 21 metals, its reflectance near 633 nm missed the measured one by 4 percentage points in the median, but by 19 to 28 in copper, TiN and AuAl₂, and in an earlier test by 38 in VN."}, "notes": ["The spectrum is that of independent particles, without local fields or spin–orbit coupling. The free electrons' damping isn't calculated, but taken as 0.1 eV. The transitions between bands are smeared by 0.1 eV, and their lifetimes, which would smooth peaks and dips, are left out.", "A reflectance is a flat surface's at normal incidence, and the colour is that of its mirror reflection in daylight. They and ε are means over polarisations. The film is free-standing and has that mean ε, and the sunlight is AM1.5G. The sphere is far smaller than the wavelength, and a value for a range is a mean over photon energy. The dip is the lowest clear local minimum from 390 to 750 nm, and its place is only rough.", "The lowest plasmon is taken as the first energy at which ε₁ rises through zero with an ε₂ under 2, or under 5 if that zero is sharp. The strongest peak of energy loss can lie far higher."], "caution": "The crystal's structure or ground state is in some doubt; see the notes after the results.", "values": {"unscreened_plasma_energy_of_free_electrons_eV": 1.95, "lowest_plasmon_eV": 1.27, "interband_onset_eV": 8.14, "width_of_clear_window_above_plasmon_eV": 6.87, "reflectance_percent": {"450 nm": 3, "550 nm": 2, "633 nm": 1, "650 nm": 1}, "permittivity_at_633_nm": {"ε1": 1.4, "ε2": 0.15}, "dip_in_reflectance": {"wavelength_nm": 730, "reflectance_percent": 0}, "interband_ε2": {"0.5 eV": 0.3, "0.75 eV": 0.84, "1 eV": 0.34, "1.25 eV": 0.17, "1.5 eV": 0.17, "2 eV": 0.1, "3 eV": 0.05, "5 eV": 0.02}, "colour_CIELAB": {"L*": 14, "a*": -4, "b*": -8, "C*": 9}, "sunlight_absorbed_by_an_opaque_piece_percent": 81, "daylight_through_a_10_nm_film_percent": 98, "absorption_of_a_small_sphere_in_water_um2_per_um3": {"400 to 700 nm": 1.1, "700 to 1350 nm": 6.5}, "mean_interband_ε2_from_800_to_2500_nm": 0.4}, "structure": {"cell": {"a": 9.47}, "sites": [["Ba", "8c", 0.1659, 0.1659, 0.1659], ["Zn", "12e", 0.1609, 0.5, 0], ["F", "2a", 0, 0, 0], ["F", "12d", 0.3494, 0, 0], ["F", "24f", 0.0423, 0.2887, 0.6717]], "relaxed_in": "r²SCAN", "starting_structure": "a calculated one from the Alexandria database"}, "ground_state": {"method": "r²SCAN", "program": "dft", "energy_above_hull_meV_per_atom": 72, "magnetic_order": "none"}, "notes_on_the_results": {"notes": ["With the transitions between bands, the lowest plasmon lies at 1.27 eV, where the mean ε₁ rises through zero and ε₂, with the free electrons' part, is 0.35.", "Up to 8 eV, the mean ε₂ of the transitions between bands has a local peak of 0.86 at 0.7 eV. It first reaches 1 at 8.14 eV. It stays under 1 from the plasmon up to 8.14 eV, which is a clear window of 6.87 eV.", "Between 0.5 and 5 eV, a small sphere of it in water absorbs with its most prominent peak at 0.83 eV, where its cross-section for each volume is 60 μm² per μm³ and ε is −3.1 + 1.4i. The sphere's plasmon needs ε₁ near −3.5 and a small ε₂.", "The remaining notes are on the crystal's structure and ground state.", "The ground state's Fermi level lies about 1.0 eV above a gap of about 5.2 eV, with 1 electron between them for every 29 atoms.", "In our runs, under 1% of the halogen-rich crystals that began from a measured structure were metals without moments. So the real crystal may distort, split its valences or take moments, and have a gap, though HSE06 seldom opened one in such a metal's own structure."]}, "run_times": {"this_property": ["r²SCAN single point with independent-particle optics (29 atoms, 6×6×6 k-mesh, 273 bands, k·p interpolation between the k-points): 71 s on 16 vCPUs (AMD EPYC)."]}}